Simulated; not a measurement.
{"formula": "CdTeO3", "space_group": "Pnma", "property": "the gap and the moments in a hybrid functional", "method": {"name": "a hybrid functional, starting from the crystal as relaxed in r²SCAN", "program": "dft", "settings": {"hybrid": "B3LYP"}, "run_in": "B3LYP", "as_run": ["The DFT code calculated the crystal as relaxed in r²SCAN, with no atom moved, in B3LYP, which has 20% exact exchange at every range, with parameters fitted to molecules."], "in_general": "Bands and any moments are made self-consistent in the hybrid from the ground state's magnetic order, with atoms held and without spin–orbit coupling. The less a crystal screens, the more exact exchange it needs. In our tests against 125 nonmagnetic solids' measured gaps, HSE06 was mostly nearer where PBE0 gave under 5 eV, which averaged 0.5 too wide. PBE0 was nearer above. Beyond 6.5 eV both fell short. The DFT code gives the levels and the moments, and our own scripts find the band edges among them."}, "notes": ["The DFT code calculated the crystal as relaxed in r²SCAN, with no atom moved, in B3LYP, which has 20% exact exchange at every range, with parameters fitted to molecules."], "structure": {"cell": {"a": 7.493, "b": 14.566, "c": 11.082}, "sites": [["Cd", "8d", 0.0346, 0.0008, 0.2331], ["Cd", "8d", 0.216, 0.1327, 0.9781], ["Te", "4c", 0.1935, 0.25, 0.2311], ["Te", "4c", 0.4218, 0.25, 0.7304], ["Te", "8d", 0.1947, 0.085, 0.5008], ["O", "4c", 0.1543, 0.25, 0.8522], ["O", "4c", 0.3479, 0.25, 0.0971], ["O", "8d", 0.0195, 0.6501, 0.3327], ["O", "8d", 0.0569, 0.1519, 0.1712], ["O", "8d", 0.083, 0.5965, 0.0772], ["O", "8d", 0.1358, 0.5207, 0.5915], ["O", "8d", 0.2338, 0.5085, 0.8685]], "relaxed_in": "r²SCAN", "starting_structure": "a measured one from the Crystallography Open Database"}, "values": {"band_gap_by_B3LYP_in_eV": 4.24}, "notes_on_the_results": {"notes": ["Band gap (B3LYP): 4.24 eV, indirect, from Γ to a point near k = (0.29, 0, 0). At their nearest, the two edges' k-points lie 0.24 Å⁻¹ apart. The least direct gap is 4.34 eV, at a point near k = (0.19, 0, 0). r²SCAN's own gap is 3.07 eV, and its least direct gap is 3.16 eV. Here k is in the reciprocal axes of the conventional cell."]}, "run_times": {"this_calculation": ["B3LYP single point with band energies (80 atoms, 4 k-points, bands at 3 k-points): 55 s on 32 vCPUs (AMD EPYC)."]}}